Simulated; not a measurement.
{"property": "formation energy and charge levels of a defect in a 2D semiconductor or insulator", "host": "monolayer MoS₂ (2H) under 2% biaxial tension", "formula": "MoS2", "defect": "an adatom of Bi", "symbol": "Bi_ad", "series": ["Adatoms on monolayer MoS₂ under 2% biaxial tension, with what is put in changing", "Bi_ad in monolayer MoS₂, with the biaxial strain changing"], "method": "Plane-wave PAW DFT in our DFT code, on a free-standing monolayer that repeats only in its plane, with no symmetry and no vibrations. r²SCAN+rVV10 made 104 rough relaxations in a cell of 48 sites at one k-point, from different sites, remade bonds, random moves and net spins, and from the lowest neutral shapes among 120 relaxations in a learned potential. The search had no starts from the learned potential PET-MAD. In 3,051 other cases its starts gave a neutral form over 0.1 eV (4% of a typical gap) below the other first starts' in 1.0%, and such a form of another defect in 2.4%. That test covered only neutral states. r²SCAN+rVV10 relaxed the lowest few at each charge in the main cell of 108 sites at Γ, and HSE06, which has no dispersion here, relaxed the lowest few of those, and each charge's shape at the next. r²SCAN+rVV10 also tried HSE06's lowest. rev-vdW-DF2 relaxed only r²SCAN+rVV10's lowest, or failing that HSE06's. Each of these three functionals has its own lattice, which is strained and held. Forces were brought under 0.025 eV/Å. The charges from −2 to +2 were tried. The screened hybrid is a single point on HSE06's structure. It is r²SCAN with a share of exact exchange that follows the sheet's calculated screening, from 6% at short range to 100% at long range. Spin–orbit coupling is only in the values that name it, which are single points with any moment along the normal. Each listed charge's lowest state in the main cell was tested by our DFT code's search for lower electronic states. A charged cell is corrected to a lone defect by our own form of the dielectric-slab correction (after Komsa and others, Phys. Rev. X 4, 031044), with r²SCAN+rVV10's static polarisabilities and the far atoms' potentials.", "lab_check_and_known_error": "This kind missed its lab check for levels, sites and ionisation energies, and passed it for the type of doping. The levels were measured by tunnelling in Mo and W dichalcogenides on substrates, while these sheets are free, and are themselves uncertain by 0.1 to 0.35 eV. With spin–orbit shifts added, HSE06's one-electron levels missed 21 measured depths by 0.30 eV on average (14% of the gap, against a mark of 10%), mostly by being shallower, and ordered 87% of clearly different pairs rightly. Its charge transition levels missed 12 by 0.29 eV (15%), the screened hybrid's by 0.27 (14%), and both ordered only 55% rightly. HSE06 had the measured type of doping in 24 of 26 cases, and the site, shape or spin in 10 of 14, some of them measured on thicker crystals, and two hosts' ionisation energies missed by 3% on average. Before doubtful measurements were set aside those were 25 of 29, 10 of 15 and, for three hosts, 6%. No formation energy was checked against a measurement. In r²SCAN+rVV10, and mostly in Mo and W dichalcogenides, a cell about twice as large moved formation energies and levels by 0.02 eV on average (under 1% of the mean energy or gap), though a shallow carrier's can move by 0.2. In that functional VASP repeated 49 formation energies to 0.02 eV on average (0.7% of their mean size), and 99 levels to under 0.01 eV (0.3% of the gap). In 59 cases from across this kind, a search with three times the starts found an HSE06 state that was over 0.1 eV lower (4% of a typical gap) at 10 of 195 charges, by up to 0.85 eV, though at none in a Mo or W dichalcogenide.", "definitions": "A defect counts as named while its guests stay near their sites and no other atom leaves its own by most of a bond. Other defects of the same atoms, such as swaps, weren't searched in full. Charge transition levels are thermodynamic, between the lowest shapes and spins found at each charge, and include the weakly screened energy of charging a sheet in vacuum. Of the band gaps, only the screened hybrid's and G₀W₀'s have that energy too, so a level just beyond another method's edge (a negative depth) can be inside a free sheet's gap. The screened hybrid's depths can be a few tenths of an eV too large, as its gap is mostly wider than G₀W₀'s and lacks spin–orbit coupling. A substrate or a dielectric would narrow the gap, and make donors and acceptors shallower. A carrier spreads over the cell if its mean weight on the outer half of the atoms is over 60% of that on all. A charge that is only such a carrier isn't counted, and a method that doesn't hold a charge has no value for its levels. A defect that is positive at mid-gap acts as a donor, and one that is negative as an acceptor, while a neutral one may still be a deep trap. There two charges are given where a level lies within 0.1 eV, and a neutral defect's spread carrier counts as given up. The screening length is 2π times the in-plane polarisability. One-electron levels are Kohn–Sham eigenvalues above that method's valence band, aligned by the far atoms with no charge correction. They're among the ten bands on either side of the last filled one, less those that spread over the cell. Without spin or spin–orbit coupling each holds two electrons. HSE06's solid reservoirs have r²SCAN+rVV10's cells, which are scaled to its own minimum unless they hold layers, chains or molecules. In a limit that is rich in one of the host's elements, the monolayer sets the other's, and no further compound is considered. A method in which the monolayer is unstable against its elements has no such limits. Heights count from the bent sheet, and nearest atoms are in Å from the defect's middle, with z along the normal. Moments are Hirshfeld's. A small v is a vacancy.", "notes": ["Bi_ad(+1) ended with other moments in r²SCAN+rVV10 with spin–orbit coupling than it started with.", "Bi_ad(0) has its shortest bond at 3.45 Å in r²SCAN+rVV10, which has dispersion, against HSE06's 3.76.", "At the charge +2, HSE06 didn't hold a further hole at the defect.", "At the charge -1, HSE06 didn't hold a further electron at the defect.", "At the charge -2, r²SCAN+rVV10 didn't hold a further electron at the defect."], "host_values": {"lattice_constants_Å": {"HSE06": [3.213], "r²SCAN+rVV10": [3.236], "rev-vdW-DF2": [3.233]}, "bonds_in_HSE06_Å": {"Mo–S": [2.4]}, "band_gap_eV": {"HSE06": 1.75, "screened hybrid": 2.24, "r²SCAN+rVV10": 1.29, "rev-vdW-DF2": 1.31, "r²SCAN+rVV10 with spin–orbit coupling": 1.29}, "valence_band_from_the_vacuum_eV": {"HSE06": -6.28, "screened hybrid": -6.51, "r²SCAN+rVV10": -6.02, "rev-vdW-DF2": -6.06, "r²SCAN+rVV10 with spin–orbit coupling": -6.01}, "static_screening_length_in_r²SCAN+rVV10_Å": 43.9, "formation_energy_eV_per_formula_unit": {"HSE06": -2.88, "r²SCAN+rVV10": -2.74, "rev-vdW-DF2": -2.64}}, "formation_energy_when_neutral_eV": {"from solid Bi (R-3m)": {"HSE06": 2.24, "r²SCAN+rVV10": 2.21, "rev-vdW-DF2": 2.36}}, "energy_released_as_the_free_neutral_atom_joins_the_sheet_eV": {"HSE06": 0.06, "r²SCAN+rVV10": 0.33, "rev-vdW-DF2": 0.43}, "charge_with_the_Fermi_level_at_mid_gap": {"HSE06": "+1 or 0", "screened hybrid": "0", "r²SCAN+rVV10": "0", "rev-vdW-DF2": "0"}, "charges_stable_within_the_gap": {"HSE06": [1, 0], "screened hybrid": [1, 0]}, "charge_transition_levels": [{"transition": "(+1/0)", "from_the_vacuum_eV": {"HSE06": -5.49, "screened hybrid": -5.53, "r²SCAN+rVV10": -5.5, "rev-vdW-DF2": -5.53, "r²SCAN+rVV10 with spin–orbit coupling": -5.51}, "above_the_valence_band_eV": {"HSE06": 0.79, "screened hybrid": 0.98, "r²SCAN+rVV10": 0.52, "rev-vdW-DF2": 0.53, "r²SCAN+rVV10 with spin–orbit coupling": 0.5}, "below_the_conduction_band_eV": {"HSE06": 0.96, "screened hybrid": 1.26, "r²SCAN+rVV10": 0.77, "rev-vdW-DF2": 0.78, "r²SCAN+rVV10 with spin–orbit coupling": 0.79}}], "agreement_of_the_methods": "HSE06, r²SCAN+rVV10 and rev-vdW-DF2 agree on the sign of the formation energy from the elements, and span 0.15 eV, or 6% of the largest. HSE06, screened hybrid, r²SCAN+rVV10 and rev-vdW-DF2 agree on its charge at mid-gap, though a level lies close to there. From the vacuum, the 4 functionals' (+1/0) levels span 0.04 eV, or 2% of HSE06's gap.", "states": [{"charge": 1, "method": "HSE06", "net_spin_μB": 2, "structure": "One Bi lies 2.55 Å beyond the sheet's outer plane of atoms, in line with a site of S along the normal, with 1 S at 2.59 Å.", "largest_moments_μB": ["Bi 1.78"], "Bader_charges_e": ["Bi +0.67"], "one_electron_levels_in_the_gap_eV": {"HSE06": ["1.48 (×2): down, empty, 66% on Bi, 18% on S, 16% on Mo"], "r²SCAN+rVV10 with spin–orbit coupling": ["0.61 (×2): empty"]}, "charge_correction_eV": 0.96, "nearest_atoms": ["Bi 0.00 0.00 4.09", "S 0.00 0.01 1.50", "S 1.62 -2.79 1.54", "S -1.62 -2.79 1.54", "S -3.23 0.01 1.54", "S 3.23 0.01 1.54", "S -1.62 2.81 1.54", "S 1.62 2.81 1.54"]}, {"charge": 0, "method": "HSE06", "net_spin_μB": 3, "structure": "One Bi lies 3.27 Å beyond the sheet's outer plane of atoms, in a hollow, with 3 S at 3.76 Å. No covalent bond's length joins the Bi to the sheet.", "largest_moments_μB": ["Bi 2.74"], "Bader_charges_e": ["Bi +0.09"], "one_electron_levels_in_the_gap_eV": {"HSE06": ["0.40 (×2): up, filled, 92% on Bi, 6% on S", "0.64: up, filled, 74% on Bi, 16% on S, 10% on Mo"], "r²SCAN+rVV10 with spin–orbit coupling": ["0.38: filled", "1.13: filled"]}, "nearest_atoms": ["Bi 0.00 0.00 4.81", "S -1.59 0.93 1.53", "S 0.01 -1.85 1.53", "S 1.62 0.93 1.53", "S -3.20 -1.85 1.53", "S 0.01 3.72 1.53", "S 3.23 -1.85 1.53"], "next_states_found": [{"higher_by_eV": {"HSE06": 0.24}, "net_spin_μB": 1, "structure": "One Bi lies 2.50 Å beyond the sheet's outer plane of atoms, in line with a site of S along the normal, with 1 S at 2.51 Å."}]}], "lowest_neutral_shapes_of_the_search": [{"method": "r²SCAN+rVV10, roughly, in the small cell", "above_the_lowest_eV": 0.0, "net_spin_μB": 3, "structure": "One Bi lies 2.91 Å beyond the sheet's outer plane of atoms, in a hollow, with 3 S at 3.45 Å. No covalent bond's length joins the Bi to the sheet."}, {"method": "r²SCAN+rVV10, roughly, in the small cell", "above_the_lowest_eV": 0.17, "net_spin_μB": 1, "structure": "One Bi lies 2.48 Å beyond the sheet's outer plane of atoms, in line with a site of S along the normal, with 1 S at 2.50 Å."}, {"method": "r²SCAN+rVV10, roughly, in the small cell", "above_the_lowest_eV": 0.41, "net_spin_μB": 1, "structure": "One Bi lies 2.60 Å beyond the sheet's outer plane of atoms, in a hollow, with 3 S at 3.17 (×2) and 3.19 Å."}], "run_times": ["r²SCAN+rVV10 single point in our DFT code (48 atoms): 21 s on 4 vCPUs (Intel Xeon).", "r²SCAN+rVV10 rough relaxations of the search, up to eight in turn, in our DFT code, 20 runs (49 atoms): 80 to 7,613 s each on 4 vCPUs (AMD EPYC 9755).", "relaxations with a learned potential, and not DFT (49 atoms): 5 s on one shared H100.", "r²SCAN+rVV10 single point in our DFT code, 4 runs (108 to 109 atoms): 36 to 196 s each on 16 vCPUs (AMD EPYC 9755, Intel Xeon).", "r²SCAN+rVV10 relaxation in our DFT code, 8 runs (109 atoms): 89 to 2,076 s each on 16 vCPUs (AMD EPYC 9755).", "HSE06 single point in our DFT code (108 atoms): 9 s on one H200.", "HSE06 relaxation in our DFT code, 8 runs (109 atoms): 12 to 30 s each on one H100.", "HSE06 search for a lower electronic state in our DFT code, 3 runs (109 atoms): 26 to 205 s each on one H100.", "r²SCAN+rVV10 search for a lower electronic state in our DFT code, 2 runs (109 atoms): 237 to 407 s each on 16 vCPUs (AMD EPYC 9755, Intel Xeon Platinum 8488C).", "screened hybrid single point in our DFT code (108 atoms): 485 s on 16 vCPUs (AMD EPYC).", "screened hybrid single point with a search for a lower electronic state in our DFT code, 2 runs (109 atoms): 66 to 69 s each on one H100.", "rev-vdW-DF2 single point in our DFT code (108 atoms): 69 s on 16 vCPUs (Intel Xeon).", "rev-vdW-DF2 relaxation with a search for a lower electronic state in our DFT code, 2 runs (109 atoms): 202 s each on 16 vCPUs (AMD EPYC 9755).", "r²SCAN+rVV10 spin–orbit single point in our DFT code (108 atoms): 188 s on 32 vCPUs (Intel Xeon).", "r²SCAN+rVV10 spin–orbit single point with a search for a lower electronic state in our DFT code, 2 runs (109 atoms): 27 to 90 s each on one H100."]}